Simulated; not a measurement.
{"step": "Zn(C2H5)2F* + WF5* → W(C2H5)F5* + Zn(C2H5)F*", "face": "W(110)", "about": "Part of a network of reactions for the thermal atomic layer deposition of W on itself. The slab was cut from the crystal at rev-vdW-DF2's lattice (a = 3.172 Å), and is 6.7 Å thick, with its lowest 50% of atoms held. In rev-vdW-DF2's tests of this slab with Cl, CO and an adatom, a finer k-mesh than the energies' moved an energy of adsorption by up to 0.04 eV (2.1%), a wider cell (where the site was the same) by 0.010 eV (0.5%), and more held layers by 0.02 eV (0.8%), where the percentages are of those energies' mean size.", "method": "Plane-wave PAW DFT in our DFT code. rev-vdW-DF2 made the structures and vibrations, from starts that learned potentials proposed, and r²SCAN+rVV10, optB88-vdW and RPBE are single points on those structures. optB88-vdW is close kin to rev-vdW-DF2, so their agreement shows little, and RPBE has no dispersion, so it binds large fragments too weakly. A star marks what is adsorbed. Each fragment is alone in its cell on a clean face, where a film that grows is crowded and rough. Energies are electronic, with no zero-point energy unless they say so. The slab is W100, with its lowest 50 atoms held, in a cell of 1.78 nm² by 25 Å, with a dipole correction. Its k-mesh is 2×2 shifted for structures and 3×3 shifted for energies, which are extrapolated from a Gaussian smearing of 0.2 eV. Each energy had a search for lower electronic states. rev-vdW-DF2's also tested for a magnet, and the other methods have spin only where it found one. Wavenumbers are with the slab held still, so by the reduced mass the stretch of a bond to one of its atoms is too low, by up to about half where that atom is much the lighter. Reactants and products are each at their lowest found, and apart, from runs that aren't among those timed here. Atoms count as bonded within 1.22 times the sum of their covalent radii plus 0.1 Å, and hollows of different stacking aren't told apart.", "search": "The learned potential PET-MAD began 18 scans and 40 guesses with the bonds half made, and refined the lowest, which it also tried at 24 other places. Another learned potential climbed from 32 copies of the lowest tops. DFT tried 2 of the lowest paths, and a lower one may exist. Moves between sites and conformers are taken to be faster than the step. One calculator jumped between all these structures, which is the likely cause of any warning on its trajectory's energy.", "known_errors": ["Against 15 barriers of small molecules on Ru, Rh, Ir and NiAl, derived from measurements (three are those of functionals that match molecular beams, one of them RPBE), the mean absolute error was 0.41 eV (46% of the mean size) in rev-vdW-DF2, 0.50 (55%) in r²SCAN+rVV10, 0.35 (39%) in optB88-vdW and 0.16 (18%) in RPBE. On average rev-vdW-DF2 put the 7 from the gas 0.56 eV (77%) too low, the 5 splittings on the surface 0.29 eV (31%) too low and the 3 recombinations 0.28 eV (22%) too high. In rev-vdW-DF2, 29 differences between them of over 0.2 eV (0.87 on average) were 58% off, and 86% had the right sign. So rev-vdW-DF2 missed our pass mark (0.2 eV and 25%, with differences under 50% off and 85% right in sign). RPBE met it. Trends between faces are barely tested. No measured case had a halogen, a precursor or a large ligand, or was on Mo or a silicide.", "In all 26 whole reactions that were checked against tabulated enthalpies (of metal halides, carbonyls and RuO₄), all four methods put the way from the gaseous precursor to the film too far uphill, by a mean 1.6 to 1.9 eV a molecule (47% to 57% of the mean size). Their spread doesn't show this error, and how it's shared among the steps is unknown.", "A random 162 steps were searched again on PET-MAD alone, about three times as hard and from another seed. In rev-vdW-DF2 its top was over 0.1 eV lower (about 14% of a typical barrier) in 24, and that much higher in 11. Only 10 of the lower ones were converged saddles that lead to the products, and those were at most 0.5 eV lower.", "As a test of the program alone, VASP made r²SCAN+rVV10 single points on the same structures for 1099 steps of smaller fragments without spin. Its barriers differed from our DFT code's by a mean 0.004 eV (0.6% of their mean size), and by at most 0.03."], "outcome": "The top is a saddle that was converged on DFT's forces, with a negative curvature along its mode. DFT relaxations from its two sides gave the structures before and after it. Those could stop at 0.05 eV/Å, so either may be a shelf and no true minimum.", "top_above_the_reactants_eV": {"rev-vdW-DF2": 1.06, "r²SCAN+rVV10": 1.2, "optB88-vdW": 0.99, "RPBE": 1.29, "range": "0.30 eV, 26% of their mean size (0.21 eV without RPBE)"}, "rates": {"about": "By transition-state theory, at kT/h over the highest in free energy of the top and the two sides, with no tunnelling, diffusion or count of equivalent paths. Where two fragments meet, a constant is per site, and is to be multiplied by both coverages. The adsorbate's atoms vibrate harmonically on a rigid slab, with imaginary modes and those under 50 cm⁻¹ raised to that, which understates the entropy of what is loosely bound.", "°C": [200, 300, 400], "forward": {"rev-vdW-DF2_zero_point_change_to_the_top_eV": -0.01, "rev-vdW-DF2_prefactor_over_the_top_at_300_°C_per_s": "3.4e+12", "log10_rate_constant_per_s": {"rev-vdW-DF2": [1.2, 3.2, 4.6], "r²SCAN+rVV10": [-0.2, 2.0, 3.6], "optB88-vdW": [2.0, 3.9, 5.2], "RPBE": [-1.2, 1.2, 2.9], "range": [3.2, 2.7, 2.3], "range_without_RPBE": [2.2, 1.9, 1.6]}}}, "in_rev-vdW-DF2": {"apart": {"Zn(C2H5)2F*": "Zn to 3 W; C to 1 W; H to 1 W; F to 1 W", "WF5*": "W to 4 W; F to 1 W (×4)", "Zn(C2H5)F*": "Zn to 3 W; F to 1 W"}, "along_the_path": {"before": {"eV_against_the_top_on_the_structures_mesh": -1.06, "parting_Zn1–C9_Å": 2.21, "forming_C9–W17_Å": 4.16, "bonded": "Zn to 4 W; C to 1 W; H to 1 W; F to 1 W (×5); W to 4 W"}, "top": {"eV_against_the_top_on_the_structures_mesh": 0.0, "parting_Zn1–C9_Å": 2.46, "forming_C9–W17_Å": 2.62, "bonded": "Zn to 3 W; H to 1 W; F to 1 W (×4); W to 4 W; F to 2 W"}, "after": {"eV_against_the_top_on_the_structures_mesh": -1.34, "parting_Zn1–C9_Å": 4.13, "forming_C9–W17_Å": 2.23, "bonded": "Zn to 3 W; H to 1 W; F to 1 W (×5); W to 4 W"}}, "at_the_top": {"bonds_to_the_slab_Å": {"Zn1–W(s)": [2.71, 2.72, 3.15], "H11–W(s)": [2.1], "F16–W(s)": [1.95], "W17–W(s)": [2.56, 2.93, 3.03, 3.13], "F18–W(s)": [2.33, 2.46], "F20–W(s)": [2.18], "F21–W(s)": [2.16], "F22–W(s)": [2.14]}, "own_bonds_Å": {"Zn1–C2": 1.99, "C2–C5": 1.52, "C9–C12": 1.5, "C9–W17": 2.62, "W17–F18": 2.14, "W17–F19": 1.94, "W17–F20": 2.03, "W17–F21": 2.03, "W17–F22": 2.05}, "bader_charge_e": -2.08, "bader_charges_e": {"Zn1": 0.48, "C2": -0.25, "C5": 0.04, "C9": -0.34, "C12": 0.04, "F16": -0.68, "W17": 1.92, "F18": -0.7, "F19": -0.64, "F20": -0.67, "F21": -0.66, "F22": -0.67}, "work_function_eV": {"clean": 5.04, "with_it": 5.24}, "d_band_centre_of_the_bonded_atoms_when_clean_eV": 0.01, "largest_move_of_a_slab_atom_Å": 0.2, "wavenumbers_cm-1": "341i 7 37 46 49 70 78 89 101 118 129 130 140 154 160 166 171 183 200 224 226 230 243 260 284 297 313 321 340 352 419 435 466 482 494 561 609 625 764 860 889 927 994 1004 1013 1096 1113 1204 1268 1356 1360 1398 1408 1429 1435 1441 2515 2912 2914 2931 2964 2970 2973 2976 2993 3094", "structure_Å": "Zn1 0.00 0.00 2.34; C2 -1.11 -0.15 3.98; H3 -1.80 0.70 3.96; H4 -0.40 0.03 4.81; C5 -1.84 -1.48 4.14; H6 -1.15 -2.34 4.11; H7 -2.58 -1.63 3.34; H8 -2.38 -1.53 5.10; C9 2.42 -0.22 2.77; H10 2.16 0.73 3.23; H11 2.71 -0.21 1.68; C12 2.43 -1.48 3.57; H13 1.50 -1.60 4.16; H14 2.52 -2.38 2.94; H15 3.26 -1.48 4.29; F16 0.52 2.38 2.15; W17 4.83 0.61 2.15; F18 4.63 -1.51 1.93; F19 4.91 0.32 4.07; F20 3.51 2.16 2.24; F21 6.01 2.26 2.24; F22 6.71 -0.20 2.21; W(s) -1.32 -0.39 0.00; W(s) 1.40 -0.39 0.04; W(s) 0.55 2.24 0.20; W(s) 4.16 -0.43 -0.09; W(s) 3.32 2.23 0.07; W(s) 6.98 -0.35 0.09; W(s) 6.08 2.28 0.08; W(s) 5.15 -2.99 0.03"}}, "notes": ["W(C2H5)F5* has no energy, as it relaxed to W(C2H5)F4* + F*.", "Whatever has over nine atoms other than H is in a wider cell than the rest. Each energy is taken against its own cell's clean slab.", "Past the top further bonds part, to give W(C2H5)F4* + Zn(C2H5)F* + F*, so the path doesn't end at the equation's products, and any backward rate follows only from detailed balance."], "run_times": ["a search for a fragment's poses with the learned potential PET-MAD (116 atoms): 1,163 s on 16 vCPUs (AMD EPYC).", "a search for a step's saddles with the learned potential PET-MAD (122 atoms): 2,687 s on 16 vCPUs (AMD EPYC).", "rev-vdW-DF2 search for a saddle and its ends in our DFT code, with the learned potential PET-MAD choosing the steps (122 atoms): 8,746 s on 16 vCPUs (Intel Xeon).", "rev-vdW-DF2 relaxation of a slab in our DFT code (100 atoms): 89 s on 16 vCPUs (AMD EPYC).", "rev-vdW-DF2 single point on a slab in our DFT code, with a search for lower electronic states, 2 runs (100 atoms): 66 to 1,211 s each on 16 vCPUs (AMD EPYC, Intel Xeon).", "r²SCAN+rVV10 single point on a slab in our DFT code, with a search for lower electronic states, 2 runs (100 to 122 atoms): 299 to 385 s each on 16 vCPUs (AMD EPYC).", "optB88-vdW single point on a slab in our DFT code, with a search for lower electronic states, 2 runs (100 to 122 atoms): 130 s each on 16 vCPUs (AMD EPYC).", "RPBE single point on a slab in our DFT code, with a search for lower electronic states, 2 runs (100 to 122 atoms): 149 to 159 s each on 16 vCPUs (Intel Xeon).", "searches for saddles and their ends with a learned potential, and not DFT (122 atoms): 55 s on one shared H100.", "a run of our DFT code that needed more memory (122 atoms): 1,309 s on 16 vCPUs (Intel Xeon).", "rev-vdW-DF2 single point on a slab in our DFT code, with a search for lower electronic states (122 atoms): 438 s on 32 vCPUs (AMD EPYC).", "rev-vdW-DF2 force constants of an adsorbate by finite differences in our DFT code, 4 runs (122 atoms): 1,396 to 2,018 s each on 16 vCPUs (AMD EPYC, Intel Xeon)."]}